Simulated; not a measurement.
{"title": "Dissociative adsorption, on bare InAs(110): N₂H₄ dissociates at a bond to H", "sort": "dissociative adsorption", "process": "Steps of this sort occur in chemical vapour and atomic layer deposition. These molecules and this surface are one of many combinations that were calculated for comparison, and need not be a working process.", "equation": "N₂H₄ → NHNH₂* + H*", "notation": "A star marks what is bound to the surface.", "surface": "bare InAs(110)", "molecules": ["N₂H₄, hydrazine"], "series": [{"series": "on several surfaces: N₂H₄ dissociates at a bond to H", "what_changes": "the surface", "here": "bare InAs(110)"}, {"series": "on bare InAs(110): HY dissociates at a bond to H", "what_changes": "the molecule HY", "here": "N₂H₄"}], "method": {"slab": "The slab was cut from the bulk crystal, with 5 atomic layers and a bare, relaxed back. The lowest 2 are held. The cell has r²SCAN+rVV10's own lattice constants. For this record DFT relaxed all but the 24 held atoms of the slab's 60 (In₃₀As₃₀), in a periodic cell of 12.90 by 12.16 Å at 90° (1.57 nm²) that is 25 Å high.", "dft": "Plane-wave PAW DFT in our DFT code, with a cutoff of 510 eV (around which the plane waves fade out), a 2×2 mesh of k-points shifted from Γ by 0.5 and 0.5 of a step, Gaussian smearing of 0.01 eV and a dipole correction. Each gas is one molecule in a box, at the same cutoff. Structures were converged on r²SCAN+rVV10's own forces, to 0.03 eV/Å unless a doubt says otherwise, by our optimiser, in which a learned potential only chooses the next point. Each energy is then a single point with a search for lower electronic states, magnetic ones included. The values in HSE06-D3(BJ), rev-vdW-DF2, RPBE and ωB97M-V are such single points on r²SCAN+rVV10's structures, and not those methods' own minima or saddles. RPBE has no dispersion term, so can put a state that dispersion binds, as it does a large adsorbed molecule, far too high.", "search": "Paths were searched with the potential PET-MAD (PET-MAD-S 1.6, learned from r²SCAN without spin), with D3(BJ) added. From 2 choices of reacting atoms it relaxed 212 poses with the bonds half made, tried to climb from 24 of them to saddles, and drove the bonds from 20 other starts, and found 25 paths, repeats included. The choices were of these sorts: with the molecule's H brought to an As atom bonded to three In, and its N to an In atom bonded to three As, across the bond between those; with the molecule's H brought to an As atom bonded to four In, and its N to an In atom bonded to three As, across the bond between those. A second learned potential made 138 further searches for saddles and relaxed 200 poses of the adsorbed gas. 7 of the lowest paths were then tried in DFT. The record gives one that runs downhill from the gas if there is one, and otherwise the lowest, preferring those without side reactions. Each saddle has a negative curvature in DFT, and was followed down on both sides. A lower path, or another reaction altogether, may exist. Any barrier between the gas and the path's start wasn't searched for in DFT.", "zero_point_terms": "They are harmonic, from the vibrations of 13 atoms at and around the reacting bonds, with all the others held. Each is for r²SCAN+rVV10's own states, and needn't suit a method whose value is between others.", "warnings": "The optimiser's points go through the program's interface for dynamics, which can warn of a trajectory's energy whenever the search jumps to an unrelated structure. A real change of electronic state at a given structure shows against its single point, and is then listed as a doubt."}, "known_errors": ["This sort of step missed our check against measurements. Against 2 measured activation energies of water's and methanol's sticking on Si(001), with zero-point terms added, r²SCAN+rVV10 was off by 0.45 eV on average (123% of their mean size), and too low in each. On the same structures the error was 0.27 eV (74%) in HSE06-D3(BJ), 0.33 eV (92%) in rev-vdW-DF2, 0.15 eV (40%) in RPBE. An apparent activation energy of sticking is only a rough measure of the saddle's energy from the gas. No precursor was checked.", "In 97 random steps of this kind, searched with one potential, a second search with twice the tries found a path more than 0.1 eV lower, or one with no barrier, in 16, where barriers averaged 0.9 eV. Three slower ones hadn't ended, and neither search can find a mechanism that wasn't among its routes.", "On our structures, mostly of non-metals, VASP's single points repeated 133 of r²SCAN+rVV10's barriers to 0.008 eV on average (1% of their mean size), and 159 reaction energies to 0.012 eV (1%). A finer k-mesh moved such values by under 0.01 eV on average (under 1%), and by 0.17 eV at most.", "Energies are electronic ones, extrapolated to no smearing, with no zero-point, thermal or entropy terms and no spin–orbit coupling. They hold for this slab and coverage, and the slab's size wasn't varied for this case."], "reacting_bonds": {"site_and_mechanism": "with the molecule's H brought to an As atom bonded to four In, and its N to an In atom bonded to three As, across the bond between those", "bonds_to_form": ["H63–As46", "N61–In52"], "bonds_to_break": ["H63–N61"], "bonds_free_to_break_or_stay": ["As46–In52"]}, "outcome": "One saddle was found on the path.", "values": [{"quantity": "barrier", "definition": "The energy of the saddle less that of the path's start.", "eV": {"r²SCAN+rVV10": 1.95, "HSE06-D3(BJ)": 2.11, "rev-vdW-DF2": 1.84, "RPBE": 2.04, "ωB97M-V": 2.16}, "agreement": "The slab's 4 methods with dispersion span 0.32 eV, or 16% of r²SCAN+rVV10's value.", "zero_point_term_to_add_eV": {"r²SCAN+rVV10": -0.2}}, {"quantity": "saddle's energy from the gas", "definition": "The energy of the saddle less that of the reactants apart. It's negative where the saddle lies below the gas's level.", "eV": {"r²SCAN+rVV10": 0.69, "HSE06-D3(BJ)": 0.86, "rev-vdW-DF2": 0.76, "RPBE": 1.44, "ωB97M-V": 0.92}, "agreement": "The slab's 4 methods with dispersion agree on the sign, and span 0.23 eV, or 33% of r²SCAN+rVV10's value. RPBE, without dispersion, has the same sign as r²SCAN+rVV10.", "zero_point_term_to_add_eV": {"r²SCAN+rVV10": -0.12}}, {"quantity": "reverse barrier", "definition": "The energy of the saddle less that of the path's end.", "eV": {"r²SCAN+rVV10": 0.21, "HSE06-D3(BJ)": 0.2, "rev-vdW-DF2": 0.23, "RPBE": 0.32, "ωB97M-V": 0.29}, "agreement": "The slab's 4 methods with dispersion span 0.09 eV, or 43% of r²SCAN+rVV10's value.", "zero_point_term_to_add_eV": {"r²SCAN+rVV10": -0.03}}, {"quantity": "adsorption energy", "definition": "The energy of the path's start less that of the reactants apart. It's negative where the gas binds, before it reacts. Only places near the reacting sites were searched.", "eV": {"r²SCAN+rVV10": -1.26, "HSE06-D3(BJ)": -1.25, "rev-vdW-DF2": -1.08, "RPBE": -0.6, "ωB97M-V": -1.24}, "agreement": "The slab's 4 methods with dispersion agree on the sign, and span 0.18 eV, or 14% of r²SCAN+rVV10's value. RPBE, without dispersion, has the same sign as r²SCAN+rVV10.", "zero_point_term_to_add_eV": {"r²SCAN+rVV10": 0.07}}, {"quantity": "reaction energy", "definition": "The energy of the path's end less that of the reactants apart. It's negative where the step releases energy. The product is the minimum in which this path ends, and may not be the lowest.", "eV": {"r²SCAN+rVV10": 0.48, "HSE06-D3(BJ)": 0.66, "rev-vdW-DF2": 0.53, "RPBE": 1.12, "ωB97M-V": 0.63}, "agreement": "The slab's 4 methods with dispersion agree on the sign, and span 0.18 eV, or 38% of r²SCAN+rVV10's value. RPBE, without dispersion, has the same sign as r²SCAN+rVV10.", "zero_point_term_to_add_eV": {"r²SCAN+rVV10": -0.1}}, {"quantity": "reaction energy to the lowest product found", "definition": "The same equation's energy, to the lowest product of a separate search over sites and conformers, which a learned potential proposed and DFT relaxed. No path to that product was calculated. This case's series take this value. Its route or site, before it relaxed: with the molecule's H brought to an As atom bonded to three In, and its N to an In atom bonded to three As, across the bond between those. In it In49 is bonded to N61, As59, As43 and As55; As55 is bonded to H63, In51, In40 and In49; N61 is bonded to H64, N62 and In49; H63 is bonded to As55.", "eV": {"r²SCAN+rVV10": -0.37, "HSE06-D3(BJ)": -0.26, "rev-vdW-DF2": -0.2, "RPBE": 0.44, "ωB97M-V": -0.29}, "agreement": "The slab's 4 methods with dispersion agree on the sign, and span 0.17 eV, or 46% of r²SCAN+rVV10's value. RPBE, without dispersion, has the opposite sign to r²SCAN+rVV10."}], "rate_constants": {"about": "log₁₀ of rates in s⁻¹ over one saddle at one site, by harmonic transition-state theory. Each takes its method's energies, and r²SCAN+rVV10's quantum vibrations of the atoms that the zero-point terms cover, with those under 50 cm⁻¹ raised to that. The spread is that of the methods with dispersion. It isn't the whole error, since tunnelling, other paths, anharmonic motion and the other atoms' entropy are left out. None is given where a barrier is too low for the theory, or from a molecule that the method binds by under 3kT. They haven't been checked against measurements, and aren't rates of growth or etching.", "tables": [{"of": "From the gas over the saddle. It's for a free site and an ideal gas at 1 Torr, and holds while adsorbed molecules mostly desorb again. None is given where they would mostly fill the site.", "rates": [{"celsius": 200, "log10_per_second": {"r²SCAN+rVV10": null, "HSE06-D3(BJ)": null, "rev-vdW-DF2": -6.0, "RPBE": -13.2, "ωB97M-V": null}}, {"celsius": 300, "log10_per_second": {"r²SCAN+rVV10": -4.2, "HSE06-D3(BJ)": -5.7, "rev-vdW-DF2": -4.8, "RPBE": -10.7, "ωB97M-V": -6.2}, "spread_in_decades": 2.0}, {"celsius": 400, "log10_per_second": {"r²SCAN+rVV10": -3.4, "HSE06-D3(BJ)": -4.6, "rev-vdW-DF2": -3.9, "RPBE": -8.9, "ωB97M-V": -5.1}, "spread_in_decades": 1.7}]}, {"of": "From the path's start over the saddle. The molecule can desorb instead, so this doesn't rank gases by how readily they react.", "rates": [{"celsius": 100, "log10_per_second": {"r²SCAN+rVV10": -11.9, "HSE06-D3(BJ)": -14.1, "rev-vdW-DF2": -10.5, "RPBE": -13.1, "ωB97M-V": -14.7}, "spread_in_decades": 4.2}, {"celsius": 200, "log10_per_second": {"r²SCAN+rVV10": -6.9, "HSE06-D3(BJ)": -8.6, "rev-vdW-DF2": -5.8, "RPBE": -7.9, "ωB97M-V": -9.1}, "spread_in_decades": 3.3}, {"celsius": 300, "log10_per_second": {"r²SCAN+rVV10": -3.7, "HSE06-D3(BJ)": -5.1, "rev-vdW-DF2": -2.7, "RPBE": -4.4, "ωB97M-V": -5.5}, "spread_in_decades": 2.8}, {"celsius": 400, "log10_per_second": {"r²SCAN+rVV10": -1.3, "HSE06-D3(BJ)": -2.6, "rev-vdW-DF2": -0.5, "RPBE": -2.0, "ωB97M-V": -2.9}, "spread_in_decades": 2.4}]}, {"of": "Backwards from the path's end over the saddle.", "rates": [{"celsius": 100, "log10_per_second": {"r²SCAN+rVV10": 9.8, "HSE06-D3(BJ)": 9.9, "rev-vdW-DF2": 9.5, "RPBE": 8.3, "ωB97M-V": 8.8}, "spread_in_decades": 1.1}, {"celsius": 200, "log10_per_second": {"r²SCAN+rVV10": 10.3, "HSE06-D3(BJ)": 10.4, "rev-vdW-DF2": 10.0, "RPBE": 9.1, "ωB97M-V": 9.5}, "spread_in_decades": 0.9}, {"celsius": 300, "log10_per_second": {"r²SCAN+rVV10": 10.6, "HSE06-D3(BJ)": 10.7, "rev-vdW-DF2": 10.4, "RPBE": 9.6, "ωB97M-V": 9.9}, "spread_in_decades": 0.8}, {"celsius": 400, "log10_per_second": {"r²SCAN+rVV10": 10.8, "HSE06-D3(BJ)": 10.9, "rev-vdW-DF2": 10.7, "RPBE": 10.0, "ωB97M-V": 10.3}, "spread_in_decades": 0.6}]}]}, "states": {"about": "All of these are r²SCAN+rVV10's, unless a key names another method. An atom's number is its place in the cell, and a bonded neighbour is any atom within about 1.3 times the sum of the covalent radii, which at a saddle can be a mere contact. Energies count from the surface before the step, with any arriving gas far away. An imaginary wavenumber is from DFT's curvature along a direction that the optimiser's model gave, so its size is a lower limit. Stiff vibrations are the harmonic ones above 1300 cm⁻¹, of the atoms around the reacting bonds alone. A slab's gap and edges are those of the whole thin slab at its k-points, surface states and underside included, so they aren't the material's own. Those points omit Γ, so they can overstate even the slab's gap, and serve only to compare states. Where a molecule has no bound empty level, its LUMO is a state of its box. The dipole is the whole cell's, and is positive where its positive end is on top.", "in_order": [{"state": "the surface before the step", "is": "a minimum", "lengths_Å": {"As46–In52": 2.6}, "bonded_neighbours_Å": {"As46": "In52 2.60, In29 2.64, In42 2.64, In40 2.64", "In52": "As46 2.60, As58 2.61, As56 2.61"}, "bader_charges_e": {"As46": -0.83, "In52": 0.74}, "gap_eV": {"r²SCAN+rVV10": 1.69, "HSE06-D3(BJ)": 2.0}, "band_edges_from_the_vacuum_eV": {"r²SCAN+rVV10": {"highest_filled": -5.4, "lowest_empty": -3.71}, "HSE06-D3(BJ)": {"highest_filled": -5.54, "lowest_empty": -3.54}}, "dipole_e_Å": 0.0}, {"state": "the arriving gas", "is": "a molecule of N₂H₄", "lengths_Å": {"H63–N61": 1.02}, "stiff_vibrations_per_cm": [1305, 1338, 1673, 1686, 3441, 3453, 3547, 3556], "bonded_neighbours_Å": {"N61": "H64 1.01, H63 1.02, N62 1.43", "H63": "N61 1.02"}, "bader_charges_e": {"N61": -0.69, "H63": 0.33}, "homo_lumo_gap_eV": {"r²SCAN+rVV10": 5.77, "HSE06-D3(BJ)": 6.32}}, {"state": "the path's start", "is": "a minimum", "energy_eV": -1.26, "lengths_Å": {"H63–As46": 3.82, "N61–In52": 2.34, "H63–N61": 1.02, "As46–In52": 2.63}, "stiff_vibrations_per_cm": [1310, 1378, 1649, 1679, 3279, 3432, 3460, 3520], "bonded_neighbours_Å": {"As46": "In29 2.61, In52 2.63, In42 2.63, In40 2.63", "In52": "N61 2.34, As46 2.63, As58 2.63, As56 2.64", "N61": "H63 1.02, H64 1.03, N62 1.44, In52 2.34", "H63": "N61 1.02"}, "bader_charges_e": {"As46": -0.85, "In52": 0.9, "N61": -0.78, "H63": 0.4, "sum over the atoms from the gas": 0.07}, "gap_eV": {"r²SCAN+rVV10": 1.7, "HSE06-D3(BJ)": 2.01}, "dipole_e_Å": 0.23}, {"state": "the saddle", "is": "a saddle", "energy_eV": 0.69, "lengths_Å": {"H63–As46": 1.61, "N61–In52": 2.17, "H63–N61": 1.7, "As46–In52": 3.6}, "angles_deg": {"N61–H63–As46": 176, "In52–As46–H63": 34, "H63–N61–In52": 77, "As46–In52–N61": 64}, "imaginary_wavenumber_per_cm": 270, "stiff_vibrations_per_cm": [1311, 1388, 1624, 3276, 3422, 3442], "bonded_neighbours_Å": {"As46": "H63 1.61, In40 2.63, In42 2.63, In29 2.64", "In52": "N61 2.17, As58 2.56, As56 2.59", "N61": "H64 1.02, N62 1.44, In52 2.17", "H63": "As46 1.61"}, "bader_charges_e": {"As46": -0.6, "In52": 0.93, "N61": -0.83, "H63": 0.01, "sum over the atoms from the gas": -0.46}, "gap_eV": {"r²SCAN+rVV10": 1.7, "HSE06-D3(BJ)": 2.02}, "dipole_e_Å": 0.35, "other_bonds_since_the_reactants": "In54–N62 formed"}, {"state": "the path's end", "is": "a minimum", "energy_eV": 0.48, "lengths_Å": {"H63–As46": 1.52, "N61–In52": 2.12, "H63–N61": 2.86, "As46–In52": 3.74}, "stiff_vibrations_per_cm": [1427, 1623, 2081, 3317, 3440, 3470], "bonded_neighbours_Å": {"As46": "H63 1.52, In29 2.64, In40 2.65, In42 2.66", "In52": "N61 2.12, As58 2.57, As56 2.64", "N61": "H64 1.02, N62 1.44, In52 2.12", "H63": "As46 1.52"}, "bader_charges_e": {"As46": -0.36, "In52": 0.96, "N61": -0.84, "H63": -0.27, "sum over the atoms from the gas": -0.75}, "gap_eV": {"r²SCAN+rVV10": 1.69, "HSE06-D3(BJ)": 2.01}, "dipole_e_Å": 0.17, "other_bonds_since_the_reactants": "In54–N62 formed"}]}, "structures": {"about": "Positions in Å of the reacting groups and the atoms that hold them, with the vacuum along +z. The slab is periodic in its plane, so two bonded atoms may be printed a cell apart. The minima and saddles are r²SCAN+rVV10's.", "the path's start": "In29 8.60 6.10 10.55; In40 6.47 3.02 12.75; In42 10.73 3.02 12.76; As46 8.60 4.56 12.66; In52 8.60 6.34 14.59; In54 12.89 6.52 14.41; As56 6.46 7.79 15.14; As58 10.74 7.77 15.15; N61 8.42 4.68 16.23; N62 7.90 5.15 17.48; H63 9.34 4.28 16.40; H64 7.84 3.93 15.83; H65 7.43 4.39 17.96; H66 7.19 5.85 17.26", "the saddle": "In29 8.61 6.10 10.58; In40 6.45 2.97 12.82; In42 10.76 2.89 12.66; As46 8.63 4.44 12.64; In52 8.80 7.02 15.13; In54 12.59 6.42 14.62; As56 6.36 7.88 15.20; As58 10.96 8.41 15.12; N61 9.69 5.12 15.69; N62 11.09 5.02 16.02; H63 9.15 4.83 14.10; H64 9.17 4.42 16.21; H65 11.36 4.04 15.87; H66 11.23 5.23 17.01", "the path's end": "In29 8.58 6.15 10.52; In40 6.37 2.91 12.74; In42 10.81 2.95 12.76; As46 8.57 4.34 12.45; In52 9.04 6.82 15.21; In54 12.73 6.46 14.72; As56 6.57 7.76 15.22; As58 11.05 8.41 15.15; N61 9.98 5.18 16.16; N62 11.41 5.04 16.18; H63 8.46 5.16 13.73; H64 9.58 4.24 16.08; H65 11.65 4.08 15.90; H66 11.72 5.14 17.15"}, "run_times": ["search for the step's paths with the learned potential PET-MAD and D3(BJ) (66 atoms): 1,064 s on 16 vCPUs (Intel Xeon).", "first guesses at the step's saddles with the learned potential PET-MAD and D3(BJ) (66 atoms): 217 s on 16 vCPUs (AMD EPYC).", "searches for saddles and their ends with a learned potential, and not DFT, 3 runs (66 atoms): 8 to 50 s each on one shared H100.", "turning groups about their bonds, with no energies: 2 s on 4 vCPUs (AMD EPYC).", "relaxations with a learned potential, and not DFT, 2 runs (66 atoms): 7 to 39 s each on one shared H100.", "checks of the proposed structures with the learned potential PET-MAD and D3(BJ), 2 runs (66 atoms): 18 to 101 s each on 8 vCPUs (AMD EPYC).", "r²SCAN+rVV10 relaxation in our DFT code, with the learned potential PET-MAD choosing the steps, 9 runs (60 to 66 atoms): 46 to 715 s each on 16 vCPUs (AMD EPYC, Intel Xeon).", "r²SCAN+rVV10 single point in our DFT code, with a search for lower electronic states, 12 runs (60 to 66 atoms): 110 to 364 s each on 16 vCPUs (AMD EPYC, AMD EPYC 9755, Intel Xeon, Intel Xeon 6975P-C).", "r²SCAN+rVV10 relaxation of a molecule in our DFT code, with the learned potential PET-MAD choosing the steps (6 atoms): 12 s on 8 vCPUs (AMD EPYC).", "r²SCAN+rVV10 single point of a molecule in our DFT code, with a search for lower electronic states (6 atoms): 12 s on 8 vCPUs (AMD EPYC).", "r²SCAN+rVV10 search for saddles and their ends in our DFT code, with the learned potential PET-MAD choosing the steps (66 atoms): 3,946 s on 16 vCPUs (Intel Xeon).", "search for the lowest product with the learned potential PET-MAD and D3(BJ) (66 atoms): 418 s on 16 vCPUs (AMD EPYC).", "rev-vdW-DF2 single point in our DFT code, with a search for lower electronic states, 2 runs (60 to 66 atoms): 103 to 145 s each on 16 vCPUs (AMD EPYC 9755, Intel Xeon).", "RPBE single point in our DFT code, with a search for lower electronic states, 2 runs (60 to 66 atoms): 131 to 162 s each on 16 vCPUs (AMD EPYC 9755, Intel Xeon).", "HSE06-D3(BJ) single point in our DFT code, with a search for lower electronic states (66 atoms): 28 s on one H100.", "ωB97M-V single point in our DFT code, with a search for lower electronic states (66 atoms): 75 s on one H100.", "rev-vdW-DF2 single point of a molecule in our DFT code, with a search for lower electronic states (6 atoms): 9 s on 8 vCPUs (AMD EPYC).", "RPBE single point of a molecule in our DFT code, with a search for lower electronic states (6 atoms): 5 s on 8 vCPUs (AMD EPYC).", "HSE06-D3(BJ) single point of a molecule in our DFT code, with a search for lower electronic states (6 atoms): 11 s on 8 vCPUs (AMD EPYC).", "ωB97M-V single point of a molecule in our DFT code, with a search for lower electronic states (6 atoms): 32 s on 8 vCPUs (AMD EPYC).", "HSE06-D3(BJ) single point in our DFT code, with a search for lower electronic states (60 atoms): 837 s on 16 vCPUs (Intel Xeon).", "ωB97M-V single point in our DFT code, with a search for lower electronic states (60 atoms): 3,925 s on 16 vCPUs (Intel Xeon).", "rev-vdW-DF2 single points on 3 structures in our DFT code, with a search for lower electronic states (66 atoms): 384 s on 16 vCPUs (Intel Xeon 6975P-C).", "RPBE single points on 3 structures in our DFT code, with a search for lower electronic states (66 atoms): 361 s on 16 vCPUs (AMD EPYC 9755).", "HSE06-D3(BJ) single points on 3 structures in our DFT code, with a search for lower electronic states (66 atoms): 71 s on one H100.", "ωB97M-V single points on 3 structures in our DFT code, with a search for lower electronic states (66 atoms): 223 s on one H100.", "r²SCAN+rVV10 force constants by finite differences in our DFT code, 4 runs (60 to 66 atoms): 1,130 to 2,267 s each on 16 vCPUs (AMD EPYC 9755, Intel Xeon 6975P-C).", "r²SCAN+rVV10 force constants by finite differences in our DFT code (6 atoms): 61 s on 8 vCPUs (AMD EPYC)."]}